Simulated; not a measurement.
{"formula": "CdZnO2", "space_group": "Pna2_1", "property": "electronic permittivity and Born charges", "method": {"name": "HSE06 perturbation theory, with the ions held, on the structure from r²SCAN", "program": "dft", "known_error": "In our tests of HSE06 on 19 crystals without moments, the electronic permittivity was typically 2% from the measured one, and at worst 35% too low."}, "notes": ["The indices and the reflectance, at normal incidence, hold well below the gap and above the vibrations, and the polarisability is by Clausius and Mossotti's relation. A single permittivity is a mean over directions, and the single index and the reflectance follow from the mean electronic permittivity. The principal indices are listed lowest first, and the birefringence is their spread.", "Tensors have x along a and y in the plane of a and b, and a Born tensor is that of the atom at its site's listed position, with a row for each direction of the field. An element's sites are numbered in the structure's order.", "The structure's stability wasn't tested in HSE06.", "The remaining notes are on the crystal's structure and ground state.", "The gap of an oxide of Zn, Cd, In or tetravalent Sn in r²SCAN is often half the real one."], "caution": "Some of these results are doubtful; see the notes after them.", "values": {"electronic_permittivity": 4.23, "refractive_index": 2.06, "principal_refractive_indices": [2.046, 2.058, 2.063], "birefringence": 0.016, "reflectance_below_the_gap": 0.119, "electronic_polarisability_Å3_per_formula_unit": 6.85, "electronic_permittivity_tensor": [[4.19, 0, 0], [0, 4.23, 0], [0, 0, 4.25]], "born_charges_e": [{"site": "Cd", "mean": 2.27, "tensor": [[2.23, -0.06, -0.03], [0.04, 2.26, -0.06], [0.02, 0.04, 2.31]]}, {"site": "Zn", "mean": 2.13, "tensor": [[2.14, 0.06, 0.03], [-0.07, 2.14, 0.08], [-0.03, -0.05, 2.11]]}, {"site": "O1", "mean": -2.19, "tensor": [[-2.13, -0.03, 0.02], [-0.02, -2.21, 0.04], [0.02, 0.05, -2.21]]}, {"site": "O2", "mean": -2.21, "tensor": [[-2.23, 0.03, 0], [0.03, -2.19, -0.03], [-0.01, -0.03, -2.21]]}]}, "structure": {"cell": {"a": 5.896, "b": 6.891, "c": 5.452}, "sites": [["Cd", "4a", 0.0898, 0.1229, 0], ["Zn", "4a", 0.0765, 0.6266, 0.0028], ["O", "4a", 0.0614, 0.6076, 0.3634], ["O", "4a", 0.1004, 0.1423, 0.4069]], "relaxed_in": "r²SCAN", "starting_structure": "a calculated one from the Alexandria database"}, "ground_state": {"method": "r²SCAN", "program": "dft", "energy_above_hull_meV_per_atom": 41, "magnetic_order": "none"}, "notes_on_the_results": {"notes": ["Those differ slightly, which adds to the error of any difference between the runs, and can by itself fail a check.", "The field's first k-mesh was too coarse, so HSE06's response is from a finer one.", "Where the gap without exact exchange is narrow or closed, as it is here, HSE06's electronic permittivity can be far off.", "The remaining notes are on the crystal's structure and ground state.", "Learned potentials relaxed some other structures of this formula and put them higher, and DFT didn't calculate them, so one may still be lower."]}, "run_times": {"this_property": ["HSE06 single point (16 atoms, 36 k-points): 32 s on 16 vCPUs (AMD EPYC).", "HSE06 DFPT permittivity and Born charges with their ground state (16 atoms, 36 k-points): 20 min on 16 vCPUs (AMD EPYC).", "HSE06 DFPT permittivity and Born charges with their ground state (16 atoms, 180 k-points, further k-points of its own for the field's response): 9.3 min on 32 vCPUs (Intel Xeon).", "Together these used 10 vCPU-hours."]}}